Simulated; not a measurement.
{"formula": "Y6Co2Sb", "space_group": "Immm", "property": "orbital make-up of the electronic states", "method": {"name": "r²SCAN, with Löwdin's projections of the states", "program": "our DFT code", "known_error": "In our tests on 61 crystals, our DFT code and VASP agreed within 0.05 eV on a centre and 1 point on a share nine times in ten, but another choice of orbitals often changes a share by 10 to 60% of itself, and typically moves a centre by 0.1 eV, or by 0.3 for an early metal's d and 0.7 for a metal's p."}, "notes": ["Our DFT code projects the states on free atoms' orbitals, made orthogonal by Löwdin's method, and our own script averages over energy, so counts and shares are approximate.", "A shell's centre is the mean energy of the middle 80% of its filled states, over all its element's atoms, and its marks are the means around their 10% and 90% points. Its count includes its share of the bonds, so a formally empty shell has one too.", "Energies are from the Fermi level, and states are counted down to −12 eV, or −17 for Y 4d, Sb 5s and Sb 5p. A shell may have gaps between its marks, so its centre is a mean and needn't be a level. Weight in a distant band can pull a mark far out, and the centre too.", "Densities of states are of both spins, and are converged to about 5%, except beside narrow peaks and in dips. Those at the Fermi level are averaged over about 0.1 eV, so beside a steep edge they take in its tail.", "The rest of the states lies in shells that aren't named, such as most elements' outer s, or in no orbital, as between the atoms. Most metals' empty p shells aren't projected on, so their neighbours' counts and shares take in part of that weight.", "The d shell of Y is wide enough to take in part of the neighbours' states, so its weight in the filled states and at the Fermi level can be too high.", "These states are calculated without spin–orbit coupling, which would split Sb 5p.", "The remaining notes are on the crystal's structure and ground state.", "r²SCAN puts the magnetic metals Cr, Fe and Co too low in energy beside many of their compounds, so one that has been made can seem unstable, most of all where that element is among its competing phases.", "r²SCAN can give a metal moments that are too large, or that the real one lacks, and can choose the wrong order."], "values": {"filled_shells": {"Y 4d": {"electrons_per_atom": 2.1, "centre_eV": -1.56, "lower_mark_eV": -3.6, "upper_mark_eV": -0.3}, "Co 3d": {"electrons_per_atom": 7.9, "centre_eV": -1.82, "lower_mark_eV": -2.8, "upper_mark_eV": -0.8}, "Sb 5s": {"electrons_per_atom": 1.5, "centre_eV": -10.04, "lower_mark_eV": -10.2, "upper_mark_eV": -8.3}, "Sb 5p": {"electrons_per_atom": 3.8, "centre_eV": -3.36, "lower_mark_eV": -4.4, "upper_mark_eV": -1.7}}, "states_at_the_fermi_level_per_eV_per_atom": 0.55, "mean_states_per_eV_per_atom_in_ranges_from_the_fermi_level": {"−1.5 to 0 eV": 1.04, "−0.3 to 0 eV": 0.76, "0 to 0.3 eV": 0.57, "0 to 1.5 eV": 1.16}, "shares_at_the_fermi_level_percent": {"Y 4d": 68, "Co 3d": 14, "Sb 5p": 1, "the rest": 16}, "states_at_the_fermi_level_per_eV_per_atom_of_its_element": {"Y 4d": 0.56, "Co 3d": 0.34, "Sb 5s": 0.011, "Sb 5p": 0.07}}, "structure": {"cell": {"a": 9.442, "b": 9.729, "c": 10.081}, "sites": [["Y", "8l", 0, 0.2978, 0.2382], ["Y", "8m", 0.18, 0, 0.1735], ["Y", "8n", 0.283, 0.3195, 0], ["Co", "4g", 0, 0.1655, 0], ["Co", "4i", 0, 0, 0.3906], ["Sb", "2b", 0, 0.5, 0.5], ["Sb", "2d", 0.5, 0, 0.5]], "relaxed_in": "r²SCAN", "starting_structure": "a calculated one from the Alexandria database"}, "ground_state": {"method": "r²SCAN", "program": "our DFT code", "energy_above_hull_meV_per_atom": 56, "magnetic_order": "antiferromagnetic"}, "notes_on_the_results": {"notes": ["Within 1.5 eV of the Fermi level the density of states, per eV and atom and averaged over about 0.1 eV, is highest (1.71) at +1.05 eV. Within 1.5 eV of the Fermi level it is lowest (0.55) at +0.05 eV."]}, "run_times": {"this_property": ["Our DFT code, r²SCAN single point with density of states (36 atoms, 75 k-points, 320-point k-mesh for the density of states, spin-polarised): 9.9 min on 16 vCPUs (Intel Xeon)."]}}